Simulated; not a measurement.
{"formula": "LiBF4·H2O", "space_group": "Pnna", "property": "core-level binding energy in X-ray photoemission", "of": {"line": "F 1s"}, "method": {"name": "HSE06 without the valence electrons' spin–orbit coupling, with a core electron taken out of one atom in a supercell of 144 atoms, and the valence electrons relaxed (ΔSCF)", "program": "dft", "known_error": "In our tests without moments, this calculation in HSE06 missed 25 measured lines of B to Ti by 0.45 eV on average, mostly on the low side."}, "notes": ["The hole leaves the supercell charged. The DFT code adds 0.97 eV for its periodic images, with the electrons' permittivity of 1.8 to 1.9 that it gives in r²SCAN.", "Counted from the valence band's top, an energy tells as much of that top as of the atom's charge, and a spectrum that is counted from the Fermi level would lie higher.", "The sites of F are numbered as the structure lists them, and a value without a site is the mean over its atoms.", "The energies are the calculation's own, with no measured line to set their scale. In the supercell, the DFT code's search for a lower state of the electrons was off. Satellites, vibrations and surfaces are left out.", "The remaining notes are on the crystal's structure and ground state.", "The gap in r²SCAN is typically 20 to 30% too narrow, by our tests."], "values": {"binding_energy_from_the_valence_band_top_eV": 681.42, "binding_energy_from_the_valence_band_top_by_site_eV": {"F1": 681.38, "F2": 681.43, "F3": 681.44, "F4": 681.45}, "counted_from": "the valence band's top"}, "structure": {"cell": {"a": 10.081, "b": 13.215, "c": 5.045}, "sites": [["Li", "4c", 0.25, 0, 0.0344], ["Li", "4d", 0.1315, 0.25, 0.25], ["H", "8e", 0.0314, 0.0999, 0.0305], ["H", "8e", 0.1234, 0.1465, 0.8222], ["B", "8e", 0.1284, 0.6252, 0.982], ["O", "8e", 0.1213, 0.1239, 0.0046], ["F", "8e", 0.0144, 0.6854, 0.9909], ["F", "8e", 0.127, 0.5573, 0.1945], ["F", "8e", 0.1302, 0.5713, 0.7416], ["F", "8e", 0.2419, 0.6862, 0.9959]], "relaxed_in": "r²SCAN", "starting_structure": "a calculated one from the Materials Project"}, "ground_state": {"method": "r²SCAN", "program": "dft", "energy_above_hull_meV_per_atom": 0, "magnetic_order": "none"}, "notes_on_the_results": {"notes": ["The same calculation in plain r²SCAN gives a mean of 683.32 eV. Part of that difference is the core's own, and alike in all of the element's crystals."]}, "run_times": {"this_property": ["HSE06 single point (72 atoms, 8 k-points): 29 s on 16 vCPUs (AMD EPYC).", "r²SCAN DFPT permittivity and Born charges with their ground state (72 atoms, 16 k-points, further k-points of its own for the field's response): 40 s on 16 vCPUs (AMD EPYC).", "pydefect, image-charge correction: 1 s on 4 vCPUs (Intel Xeon).", "HSE06 ΔSCF core-level binding energy from a ground state and a spin-polarised core-hole run, 4 runs (144 atoms, 4 k-points): 25 to 36 min each on 32 vCPUs, summing to 2.1 h.", "r²SCAN single point (72 atoms, 8 k-points): 15 s on 4 vCPUs (AMD EPYC).", "r²SCAN ΔSCF core-level binding energy from a ground state and a spin-polarised core-hole run, 4 runs (144 atoms, 4 k-points): 93 s to 2.3 min each on 16 vCPUs (AMD EPYC), summing to 7.4 min.", "Together these used 68 vCPU-hours."]}}